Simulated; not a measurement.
{"formula": "Sn2Se3", "space_group": "Pnma", "property": "band gap under pressure", "method": {"name": "r²SCAN+rVV10, from cells of slightly less and more volume with the shape and atoms relaxed, at 0 K", "program": "dft", "known_error": "In our tests of r²SCAN on nine mostly stiff crystals without moments, the gap's dE/d ln V was on average 1.0 eV from the measured one and its dE/dP 7 meV per GPa, though a soft crystal's error per GPa can be many times that."}, "notes": ["Its molecules, chains or layers are only weakly bound to one another, so the modulus, and any slope per GPa, is rough.", "The slopes leave out spin–orbit coupling, which can change them."], "caution": "The crystal's structure or ground state is in some doubt; see the notes after the results.", "structure": {"cell": {"a": 9.372, "b": 3.929, "c": 14.643}, "sites": [["Sn", "4c", 0.0229, 0.25, 0.1655], ["Sn", "4c", 0.1624, 0.25, 0.5522], ["Se", "4c", 0.0212, 0.25, 0.3904], ["Se", "4c", 0.1608, 0.25, 0.9925], ["Se", "4c", 0.2848, 0.25, 0.7154]], "relaxed_in": "r²SCAN+rVV10", "starting_structure": "a guess, made by putting other elements into another crystal's structure, and relaxing or resizing it with learned potentials"}, "values": {"gap_slope_with_pressure_meV_per_GPa": -131, "gap_slope_with_log_volume_eV": 3.31, "least_direct_gap_slope_with_log_volume_eV": 2.95, "hydrostatic_bulk_modulus_GPa": 25.2}, "ground_state": {"method": "r²SCAN+rVV10", "program": "dft", "energy_above_hull_meV_per_atom": 6, "band_gap_eV": 0.35, "band_gap_with_spin_orbit_eV": 0.34, "magnetic_order": "none"}, "notes_on_the_results": {"notes": ["With 1% less and more volume (steps of 0.01 in ln V), and the shape and atoms relaxed, the pressure changes by +0.26 and −0.24 GPa, which is a bulk modulus of 25.2 GPa. Each 1% of volume changes a by 0.52%, b by 0.03% and c by 0.45%.", "The r²SCAN+rVV10 gap changes by −33 meV when squeezed and by +33 meV when stretched, so dE/d ln V is 3.31 eV and dE/dP is −131.2 meV per GPa.", "The least direct gap changes by −30 meV when squeezed and by +29 meV when stretched, so its dE/d ln V is 2.95 eV and its dE/dP is −116.9 meV per GPa.", "The remaining notes are on the crystal's structure and ground state.", "In r²SCAN+rVV10, a gap as narrow as this crystal's is often half the real one, or less."]}, "run_times": {"this_property": ["r²SCAN+rVV10 relaxation in a fixed cell, 8 runs (20 atoms, 72 k-points): from 12 s (1 step) to 52 s (6 steps) on 16 vCPUs (AMD EPYC), summing to 4.1 min.", "r²SCAN+rVV10 single point with band energies, 3 runs (20 atoms, 48 k-points, bands at 29 k-points): 14 to 15 s each on 16 vCPUs (AMD EPYC), summing to 43 s.", "Together these used 77 vCPU-minutes."]}}